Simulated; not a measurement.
{"formula": "ZrFeGa", "space_group": "Imma", "property": "magnetic ground state among collinear orders", "method": {"name": "r²SCAN", "program": "dft", "known_error": "On metals of V to Ni other than oxides and halides in our tests, it told rightly whether a magnet has a net moment or is an antiferromagnet in 82 of 96, made strong magnets' net moments 14% too large on average, and gave moments to 13 of 22 that have no magnetic order. Its competing phases and elements may have used any of our builds. Put on one zero, their energies agreed within 0.13 meV per atom in nine of ten, but about one magnetic run in fifty ended in another state."}, "notes": ["The moments are spins alone, and a site's is that within a sphere whose radius is about 0.4 of its atom's shortest bond.", "The polarisation is averaged over about 0.1 eV.", "Moments that are too large can reverse the polarisation's sign, as they do in iron.", "r²SCAN puts the magnetic metals Cr, Fe and Co too low in energy beside many of their compounds, so one that has been made can seem unstable, most of all where that element is among its competing phases.", "In our tests r²SCAN made most magnetic metals' net moments too large, a few by over half. A weak moment can be several times too large, and even a large one may not be real."], "caution": "Some of these results are doubtful; see the notes after them.", "structure": {"cell": {"a": 5.079, "b": 5.23, "c": 7.173}, "sites": [["Zr", "4e", 0, 0.25, 0.6196], ["Fe", "4c", 0.25, 0.25, 0.25], ["Ga", "4a", 0, 0, 0]], "relaxed_in": "r²SCAN", "starting_structure": "a calculated one from the Alexandria database"}, "values": {"magnetic_order": "ferrimagnetic", "kind_of_order_is_decided_in_this_method": true, "net_moment_μB_per_formula_unit": 1.45, "magnetisation_T": 0.36, "site_moments_μB": {"Zr": -0.53, "Fe": 2.46, "Ga": -0.03}, "spin_polarisation_at_fermi_level_percent": 2, "list_of_orders": [{"order": "parallel spins on Fe with Zr opposed", "energy_meV_per_magnetic_atom": 0}, {"order": "spins opposed in none of the Fe–Fe pairs at 2.54 Å, 1/4 at 4.44 Å and half at 5.23 Å", "energy_meV_per_magnetic_atom": 15.3}, {"order": "spins opposed in none of the Fe–Fe pairs at 2.54 Å, half at 4.44 Å and all at 5.23 Å", "energy_meV_per_magnetic_atom": 31}, {"order": "spins opposed in none of the Fe–Fe pairs at 2.54 Å, all at 4.44 Å and none at 5.23 Å", "energy_meV_per_magnetic_atom": 47}, {"order": "spins opposed in all of the Fe–Fe pairs at 2.54 Å, all at 4.44 Å and none at 5.23 Å", "energy_meV_per_magnetic_atom": 200}]}, "ground_state": {"method": "r²SCAN", "program": "dft", "energy_above_hull_meV_per_atom": 68}, "notes_on_the_results": {"notes": ["By their coarse meshes of k-points, the list's energies can be several meV off.", "This is the lowest state found from 12 collinear starts. The list's distances and energies, per Fe, are from rougher runs with fewer k-points, on the structure relaxed from parallel spins. With the two compared states relaxed and with the full k-points, the best other state of short period whose large spins aren't parallel (spins opposed in none of the pairs at 2.54 Å, half at 4.44 Å and all at 5.23 Å) lies 29 meV per Fe higher. An order that turns over less often, as with two layers up and two down, or unevenly, as with one spin in four, lies closer to parallel spins, at +14.6 meV per Fe with the full k-points, but isn't counted as the best other state. The list leaves out further states, from +97 up."]}}